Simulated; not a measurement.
{"formula": "Sr2Pd4CuGa3", "space_group": "P-4m2", "property": "orbital make-up of the electronic states", "method": {"name": "r²SCAN, with Löwdin's projections of the states", "program": "our DFT code", "known_error": "In our tests on 61 crystals, our DFT code and VASP agreed within 0.05 eV on a centre and 1 point on a share nine times in ten, but another choice of orbitals often changes a share by 10 to 60% of itself, and typically moves a centre by 0.1 eV, or by 0.3 for an early metal's d and 0.7 for a metal's p."}, "notes": ["Our DFT code projects the states on free atoms' orbitals, made orthogonal by Löwdin's method, and our own script averages over energy, so counts and shares are approximate.", "A shell's centre is the mean energy of the middle 80% of its filled states, over all its element's atoms, and its marks are the means around their 10% and 90% points. Its count includes its share of the bonds, so a formally empty shell has one too.", "Energies are from the Fermi level, and states are counted down to −12 eV, or −17 for Ga 4s and Ga 4p. A shell may have gaps between its marks, so its centre is a mean and needn't be a level. Weight in a distant band can pull a mark far out, and the centre too.", "Densities of states are of both spins, and are converged to about 5%, except beside narrow peaks and in dips. Those at the Fermi level are averaged over about 0.1 eV, so beside a steep edge they take in its tail.", "The rest of the states lies in shells that aren't named, such as most elements' outer s, or in no orbital, as between the atoms. Most metals' empty p shells aren't projected on, so their neighbours' counts and shares take in part of that weight.", "The empty d shell of Sr is projected on for the shares, and not for the counts.", "The d shell of Sr is wide enough to take in part of the neighbours' states, so its weight at the Fermi level can be too high."], "values": {"filled_shells": {"Pd 4d": {"electrons_per_atom": 9.4, "centre_eV": -3.35, "lower_mark_eV": -4.5, "upper_mark_eV": -2.0}, "Cu 3d": {"electrons_per_atom": 9.8, "centre_eV": -2.46, "lower_mark_eV": -3.7, "upper_mark_eV": -1.5}, "Ga 4s": {"electrons_per_atom": 1.4, "centre_eV": -6.53, "lower_mark_eV": -7.9, "upper_mark_eV": -1.6}, "Ga 4p": {"electrons_per_atom": 2.3, "centre_eV": -2.73, "lower_mark_eV": -4.7, "upper_mark_eV": -0.3}}, "states_at_the_fermi_level_per_eV_per_atom": 0.48, "mean_states_per_eV_per_atom_in_ranges_from_the_fermi_level": {"−1.5 to 0 eV": 0.43, "−0.3 to 0 eV": 0.47, "0 to 0.3 eV": 0.48, "0 to 1.5 eV": 0.47}, "shares_at_the_fermi_level_percent": {"Ga 4p": 41, "Pd 4d": 21, "Sr 4d": 18, "Ga 4s": 4, "Cu 3d": 2, "the rest": 13}, "states_at_the_fermi_level_per_eV_per_atom_of_its_element": {"Sr 4d": 0.44, "Pd 4d": 0.25, "Cu 3d": 0.12, "Ga 4s": 0.07, "Ga 4p": 0.67}}, "structure": {"cell": {"a": 4.391, "c": 10.143}, "sites": [["Sr", "2g", 0, 0.5, 0.2537], ["Pd", "1a", 0, 0, 0], ["Pd", "1b", 0.5, 0.5, 0], ["Pd", "2g", 0, 0.5, 0.6288], ["Cu", "1c", 0.5, 0.5, 0.5], ["Ga", "1d", 0, 0, 0.5], ["Ga", "2g", 0, 0.5, 0.8766]], "relaxed_in": "r²SCAN", "starting_structure": "a calculated one from the Alexandria database"}, "ground_state": {"method": "r²SCAN", "program": "our DFT code", "energy_above_hull_meV_per_atom": 46, "magnetic_order": "none"}, "notes_on_the_results": {"notes": ["Within 1.5 eV of the Fermi level the density of states, per eV and atom and averaged over about 0.1 eV, is highest (0.63) at −1.45 eV. Within 1.5 eV of the Fermi level it is lowest (0.28) at −0.55 eV."]}, "run_times": {"this_property": ["Our DFT code, r²SCAN single point with density of states, 2 runs (10 atoms, 256 k-points, 1,575-point k-mesh for the density of states): 37 to 39 s each on 16 vCPUs (AMD EPYC).", "Of these, the runs added for the analysis of the shells (methods run: r²SCAN) used 9.9 vCPU-minutes.", "Of these, the runs added for the analysis of the Fermi level (methods run: r²SCAN) used 10 vCPU-minutes.", "A calculation may also rest on runs that weren't added for it."]}}